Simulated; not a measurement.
{"formula": "CuFe2InSe4", "space_group": "I-42m", "property": "refractive index and optical absorption", "method": {"name": "r²SCAN by independent particles, moved to HSE06's gap, without excitons, local fields, phonons or spin–orbit coupling", "program": "dft", "known_error": "We have no test on magnets, and in our tests on 54 other crystals with direct gaps over 1.2 eV, it missed the refractive index measured below the gap by 3% on average."}, "notes": ["Spin–orbit coupling, which is left out, may change the gap and this spectrum.", "HSE06 can open a false gap in a magnetic chalcogenide, pnictide or intermetallic compound of V, Cr, Fe, Co or Ni that is really a metal, or make a real gap far too wide: in one of our tests three times the measured one.", "The onsets share the error of HSE06's gap. In our tests on 44 magnetic insulators of 3d metals, HSE06 missed the measured gap, mostly an edge of absorption, by 0.7 eV on average, and was usually too wide.", "The remaining notes are on the crystal's structure and ground state.", "r²SCAN's large moments can open a gap in a chalcogenide or pnictide of Fe, Co or Ni that is really a metal, as FeSe is, though a real gap may also be over twice as wide.", "r²SCAN can choose the wrong magnetic order, or give one to a crystal that really has none."], "caution": "Some of these results are doubtful; see the notes after them.", "structure": {"cell": {"a": 5.681, "c": 11.637}, "sites": [["Cu", "2a", 0, 0, 0], ["Fe", "4d", 0, 0.5, 0.25], ["In", "2b", 0, 0, 0.5], ["Se", "8i", 0.2344, 0.2344, 0.1293]], "relaxed_in": "r²SCAN", "starting_structure": "a calculated one from the Materials Project"}, "values": {"refractive_index_at_long_wavelengths": 2.69, "electronic_permittivity": 7.22, "refractive_index_at_589_nm": 3.12, "refractive_index_at_589_nm_by_polarisation": {"across c": 3.09, "along c": 3.19}, "birefringence_at_long_wavelengths": 0.003, "birefringence_at_589_nm": 0.099, "abbe_number": null, "onset_of_direct_absorption_at_1_per_μm_eV": 2.11, "onset_above_band_gap_eV": 0.44, "onset_of_direct_absorption_at_10_per_μm_eV": 2.62, "direct_absorption_at_589_nm_per_μm": 0.84, "efficiency_of_an_ideal_solar_cell_0.5_μm_thick_by_direct_absorption_percent": 15.1}, "ground_state": {"method": "r²SCAN", "program": "dft", "energy_above_hull_meV_per_atom": 55, "magnetic_order": "antiferromagnetic"}, "notes_on_the_results": {"notes": ["Every transition is moved up by 1.62 eV, which makes the least direct gap 2.08 eV, as in HSE06. The band gap in HSE06 is 1.68 eV, and without phonons nothing is absorbed between the two.", "The transition across r²SCAN's least direct gap, at Γ, is weak: its Kane energy 2|p|²/m is 0.06 eV, as a mean over polarisations (0.00 across c and 0.18 along c). The first transition at that point whose mean Kane energy is 1 eV or more lies 1.37 eV higher.", "Some polarisation reaches 1 per μm at 2.08 eV, and at 2.18 eV all of them do, a spread of 0.11 eV. By axis, it is first reached at 2.18 eV across c and 2.08 eV along c.", "Up to 9 eV, the mean ε₂, smoothed, has 5 peaks, of which the lowest in energy and the most prominent are 9.3 at 3.7 eV, 7.6 at 4.5 eV, 7.0 at 7.3 eV and 6.8 at 8.0 eV.", "Light of 589 nm lies above the direct gap, so the index there is the real part of a complex one, which we haven't tested and which can change fast with the wavelength. The mean index rises by 0.4536 from 656 to 486 nm, for an Abbe number of 4.7, which doesn't count, since the crystal absorbs at or near those wavelengths.", "Sunlight (AM1.5G) offers 23.2 mA/cm² above the band gap of 1.68 eV, of which a film 500 nm thick on a mirror, with no reflection at its front, absorbs 12.1 by direct transitions. With only the radiative loss of a perfect absorber with that gap, a film's efficiency would be 15.1%. With so indirect a gap a real film also absorbs with a phonon's help, as silicon does, and could be far more efficient. That is as uncertain as the absorption near the edge.", "The shift exceeds the gap that it corrects, so the strength of the absorption near the edge is uncertain. Where that absorption is strong, the index is uncertain too, even at long wavelengths. In a magnet one shift for all transitions is crude, and those within an ion's own shell, which colour many such crystals, are missing."]}, "run_times": {"this_property": ["HSE06 single point with band energies (8 atoms, 75 k-points, bands at 1 k-point, spin-polarised): 60 s on 16 vCPUs (AMD EPYC).", "r²SCAN single point with independent-particle optics, 2 runs (8 atoms, 200 k-points, spin-polarised): 93 s (1 k-point for the optics, 21 empty bands) and 13 min (46 empty bands) on 4 vCPUs (Intel Xeon).", "Together these used 73 vCPU-minutes."]}}